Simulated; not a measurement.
{"formula": "BaPd3Sn", "space_group": "Imma", "property": "optical response and colour of a metal", "method": {"name": "r²SCAN", "program": "dft", "known_error": "In our tests on 21 metals, its reflectance near 633 nm missed the measured one by 4 percentage points in the median, but by 19 to 28 in copper, TiN and AuAl₂, and in an earlier test by 38 in VN."}, "notes": ["The spectrum is that of independent particles, without local fields or spin–orbit coupling. The free electrons' damping isn't calculated, but taken as 0.1 eV. The transitions between bands are smeared by 0.1 eV, and their lifetimes, which would smooth peaks and dips, are left out.", "A reflectance is a flat surface's at normal incidence, and the colour is that of its mirror reflection in daylight. They and ε are means over polarisations. The film is free-standing and has that mean ε, and the sunlight is AM1.5G. The sphere is far smaller than the wavelength, and a value for a range is a mean over photon energy. The dip is the lowest clear local minimum from 390 to 750 nm, and its place is only rough.", "The lowest plasmon is taken as the first energy at which ε₁ rises through zero with an ε₂ under 2, or under 5 if that zero is sharp. The strongest peak of energy loss can lie far higher. Over 8 eV ε₁ often grazes zero, so the plasmon can be many eV wide, and another zero could have counted. Its energy hasn't been tested against measurement."], "structure": {"cell": {"a": 5.75, "b": 9.518, "c": 8.79}, "sites": [["Ba", "4e", 0, 0.25, 0.4532], ["Pd", "4e", 0, 0.25, 0.8608], ["Pd", "8g", 0.25, 0.5287, 0.25], ["Sn", "4a", 0, 0, 0]], "relaxed_in": "r²SCAN", "starting_structure": "a calculated one from the Alexandria database"}, "values": {"unscreened_plasma_energy_of_free_electrons_eV": 3.34, "polarisation_of_plasmon_and_onset": "none, as they are those of the mean ε", "lowest_plasmon_eV": 10.09, "interband_onset_eV": null, "reflectance_percent": {"450 nm": 56, "550 nm": 51, "633 nm": 48, "650 nm": 49}, "permittivity_at_633_nm": {"ε1": 1.5, "ε2": 15}, "dip_in_reflectance": {"wavelength_nm": 620, "reflectance_percent": 48}, "interband_ε2": {"0.5 eV": 36, "0.75 eV": 28, "1 eV": 19, "1.25 eV": 17, "1.5 eV": 20, "2 eV": 15, "3 eV": 8.6, "5 eV": 4.0}, "colour_CIELAB": {"L*": 77, "a*": -1, "b*": -4, "C*": 4}, "sunlight_absorbed_by_an_opaque_piece_percent": 46, "daylight_through_a_10_nm_film_percent": 27, "width_of_hyperbolic_range_eV": 0.0, "absorption_of_a_small_sphere_in_water_um2_per_um3": {"400 to 700 nm": 20, "700 to 1350 nm": 7.1}, "mean_interband_ε2_from_800_to_2500_nm": 22}, "ground_state": {"method": "r²SCAN", "program": "dft", "energy_above_hull_meV_per_atom": 35, "magnetic_order": "none"}, "notes_on_the_results": {"notes": ["The free electrons' plasma energy is 3.34 eV (3.4 along a, 3.3 along b and 3.3 along c). The mean ε₁ first rises through zero at 1.15 eV, but with an ε₂ of 18 that is too damped to count as a plasmon. The lowest zero that is sharp, or has little loss, is the plasmon at 10.09 eV.", "The mean ε₂ of the transitions between bands is already over 1 at 0.3 eV, the lowest energy that is looked at, so no onset is given. A clear window, in which it stays under 1 just above the plasmon, is looked for only where the plasmon lies under 5 eV.", "At 633 nm, by axis, ε is 1.6 + 14i along a, 4.8 + 17i along b and −2.0 + 15i along c. Depending on the polarisation, it reflects 46% along a, 48% along b and 51% along c, a contrast of 6 points by the unrounded values.", "The absorption of a small sphere of it in water has no strong, clear peak between 0.5 and 5 eV, but rises to 85 μm² per μm³ by 5 eV. The sphere's plasmon needs ε₁ near −3.5 and a small ε₂.", "From 5.26 eV to 6.99 eV, ε₁ is negative for one polarisation and positive for another, and that is the widest of several such stretches. But to count as hyperbolic it has to be larger in size than ε₂ in both, and no such range is 0.05 eV wide. Within that stretch it comes nearest at 5.88 eV, where ε is 0.81 + 3.4i along a, 0.21 + 3.4i along b and −0.96 + 4.0i along c."]}, "run_times": {"this_property": ["r²SCAN single point with independent-particle optics (10 atoms, 256 k-points, 128-point k-mesh for the optics, 187 bands, k·p interpolation between the k-points): 86 s on 4 vCPUs (AMD EPYC)."]}}